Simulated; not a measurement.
{"formula": "Ba2SrCaS4", "space_group": "P2/m", "property": "relaxed structure and formation energy", "method": {"name": "r²SCAN+rVV10", "program": "dft"}, "notes": ["A learned potential took the relaxation's first steps, and DFT finished it. No distortion of lower symmetry was looked for, except any that an order of spins or orbitals brings, so the crystal may be unstable against one.", "The hull is built from a list of measured and predicted phases of these elements, in the same method. Most of those were relaxed by a learned potential and then loosely by DFT, which in a few left the potential's cell as it was.", "A label such as Ba1 counts that element's sites, in the structure's order.", "The formation energy is relative to bcc Ba, fcc Sr (ferromagnetic in r²SCAN+rVV10, unlike the real metal; the moments lower that metal by about 8 meV per Sr atom), fcc Ca and orthorhombic S₈.", "Our list of phases has no other structure of this formula, so none was compared.", "The gap in r²SCAN+rVV10 is typically 20 to 30% too narrow, by our tests."], "values": {"formation_energy_eV_per_atom": -2.429, "energy_above_hull_meV_per_atom": 39, "cohesive_energy_eV_per_atom": 5.04, "band_gap_eV": 2.48, "gap_is_direct": false, "least_direct_gap_eV": 2.5, "density_g_per_cm3": 3.84, "volume_Å3_per_atom": 28.7, "magnetic_order": "none", "dimensions_of_bonding": 3, "is_polar": false, "nearest_neighbours_Å": {"Ca–S": 2.95, "Sr–S": 3.0, "Ba–S": 3.12}, "neighbours": {"Ba1": "6 S (4 at 3.17 and 2 at 3.18 Å) [BaS₆ octahedron, angles 86 to 94°]", "Ba2": "6 S at 3.12 Å [BaS₆ octahedron, angles 86 to 94°]", "Sr": "6 S (4 at 3.00 and 2 at 3.01 Å) [SrS₆ octahedron, angles 86 to 94°]", "Ca": "6 S at 2.95 Å [CaS₆ octahedron, angles 86 to 94°]", "S1": "1 Ca at 2.95 Å, 2 Sr at 3.00 Å and 3 Ba (2 at 3.12 and 1 at 3.18 Å)", "S2": "2 Ca at 2.95 Å, 1 Sr at 3.01 Å and 3 Ba (1 at 3.12 and 2 at 3.17 Å)"}, "lowest_mixture_of_other_formulas": [{"formula": "BaS", "space_group": "Fm-3m", "share_of_atoms": 0.5, "formation_energy_eV_per_atom": -2.448, "structure_is_from": "the Materials Project"}, {"formula": "CaS", "space_group": "Fm-3m", "share_of_atoms": 0.25, "formation_energy_eV_per_atom": -2.485, "structure_is_from": "the Materials Project"}, {"formula": "SrS", "space_group": "Fm-3m", "share_of_atoms": 0.25, "formation_energy_eV_per_atom": -2.489, "structure_is_from": "the Materials Project"}], "energy_above_that_mixture_meV_per_atom": 39}, "structure": {"cell": {"a": 7.484, "b": 4.322, "c": 7.523, "beta": 109.35}, "sites": [["Ba", "1a", 0, 0, 0], ["Ba", "1e", 0.5, 0.5, 0], ["Sr", "1f", 0, 0.5, 0.5], ["Ca", "1g", 0.5, 0, 0.5], ["S", "2m", 0.2496, 0, 0.7309], ["S", "2n", 0.2631, 0.5, 0.2725]], "relaxed_in": "r²SCAN+rVV10", "before_relaxation": {"source": "a calculated one from the Alexandria database", "space_group": "P2/m", "cell": {"a": 7.558, "b": 4.365, "c": 7.582, "beta": 109.4}, "sites": [["Ba", "1a", 0, 0, 0], ["Ba", "1e", 0.5, 0.5, 0], ["Sr", "1f", 0, 0.5, 0.5], ["Ca", "1g", 0.5, 0, 0.5], ["S", "2m", 0.2493, 0, 0.7308], ["S", "2n", 0.263, 0.5, 0.2726]]}}, "notes_on_the_results": {"notes": ["Through its 6 S, Ba1 shares edges with 6 Ba, 4 Sr and 2 Ca, and corners with 6 Ca. Through its 6 S, Ba2 shares edges with 6 Ba, 2 Sr and 4 Ca, and corners with 6 Sr. Through its 6 S, Sr shares edges with 6 Ba, 2 Sr and 4 Ca, and corners with 6 Ba. Through its 6 S, Ca shares edges with 6 Ba, 4 Sr and 2 Ca, and corners with 6 Ba.", "No moments survive from a start with parallel spins.", "The band gap is indirect, from Γ to the zone-boundary point k = (0.5, 0.5, −0.5). The least direct gap lies at Γ. Here k is in the reciprocal axes of the conventional cell."], "on_the_method": {"known_error": "On compounds with a large volume per atom in our tests, it missed measured formation enthalpies by 0.06 eV per atom and volumes by 1.7% on average. Its competing phases and elements may have used any of our builds. Put on one zero, their energies agreed within 0.13 meV per atom in nine of ten, but about one magnetic run in fifty ended in another state."}}, "run_times": {"relaxation_and_ground_state": ["The learned potential PET-MAD, first guess at the structure, which DFT may not use (8 atoms): 10 s on 4 vCPUs (Intel Xeon).", "r²SCAN+rVV10 single point, 2 runs (8 atoms): 12 s (48 k-points, spin-polarised) and 16 s (168 k-points) on 4 vCPUs (AMD EPYC).", "r²SCAN+rVV10 relaxation (8 atoms, 48 k-points, 5 steps): 7 s on 16 vCPUs (AMD EPYC).", "r²SCAN+rVV10 single point with band energies (8 atoms, 48 k-points, bands at 108 k-points): 8 s on 16 vCPUs (AMD EPYC).", "r²SCAN+rVV10 single point with band energies (8 atoms, 48 k-points, bands at 20 k-points): 10 s on 4 vCPUs (AMD EPYC).", "Together these used 7.2 vCPU-minutes."]}}